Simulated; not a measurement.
{"formula": "V6Mn5Ge", "space_group": "Immm", "property": "magnetic ground state among collinear orders", "method": {"name": "r²SCAN", "program": "dft", "known_error": "On metals of V to Ni other than oxides and halides in our tests, it told rightly whether a magnet has a net moment or is an antiferromagnet in 82 of 96, made strong magnets' net moments 14% too large on average, and gave moments to 13 of 22 that have no magnetic order. Its competing phases and elements may have used any of our builds. Put on one zero, their energies agreed within 0.13 meV per atom in nine of ten, but about one magnetic run in fifty ended in another state."}, "notes": ["The moments are spins alone, and a site's is that within a sphere whose radius is about 0.4 of its atom's shortest bond.", "A label such as V1 counts that element's sites, in the structure's order.", "The polarisation is averaged over about 0.1 eV.", "Moments that are too large can reverse the polarisation's sign, as they do in iron.", "In our tests r²SCAN made most magnetic metals' net moments too large, a few by over half. A weak moment can be several times too large, and even a large one may not be real.", "r²SCAN's large moments on V made several metals' volumes over 5% too large in our tests."], "caution": "Some of these results are doubtful; see the notes after them.", "structure": {"cell": {"a": 4.243, "b": 6.039, "c": 12.777}, "sites": [["V", "4g", 0, 0.2429, 0], ["V", "8l", 0, 0.2526, 0.3317], ["Mn", "2b", 0, 0.5, 0.5], ["Mn", "4i", 0, 0, 0.1675], ["Mn", "4j", 0.5, 0, 0.3346], ["Ge", "2c", 0.5, 0.5, 0]], "relaxed_in": "r²SCAN", "starting_structure": "a calculated one from the Alexandria database"}, "values": {"magnetic_order": "ferrimagnetic", "kind_of_order_is_decided_in_this_method": true, "net_moment_μB_per_formula_unit": 0.48, "magnetisation_T": 0.034, "site_moments_μB": {"V1": 2.01, "V2": 2.05, "Mn1": -2.83, "Mn2": -2.86, "Mn3": -2.87, "Ge": -0.07}, "spin_polarisation_at_fermi_level_percent": 31, "list_of_orders": [{"order": "the ground state's order (spins opposed in all of the Mn1–V1 pairs at 2.58 Å and all of the Mn2–V2 pairs at 2.59 Å)", "energy_meV_per_magnetic_atom": 0}, {"order": "spins opposed in all of the Mn1–V1 pairs at 2.58 Å and 2/3 of the Mn2–V2 pairs at 2.59 Å", "energy_meV_per_magnetic_atom": 165}, {"order": "no moments", "energy_meV_per_magnetic_atom": 301}]}, "ground_state": {"method": "r²SCAN", "program": "dft", "energy_above_hull_meV_per_atom": 39}, "notes_on_the_results": {"notes": ["By their coarse meshes of k-points, the list's energies can be several meV off.", "Spins are opposed in all of the Mn1–V1 pairs at 2.58 Å and in all of the Mn2–V2 pairs at 2.59 Å.", "This is the lowest state found from 64 collinear starts. The list's distances and energies, per V or Mn atom, are from rougher runs with fewer k-points, on the structure relaxed from parallel spins. Some spins of a parallel start turned over by themselves, so there is no relaxed parallel state to compare with."]}}